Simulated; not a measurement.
{"formula": "C4H14Cl2N2", "space_group": "P2_1/c", "property": "relaxed structure and formation energy", "method": {"name": "r²SCAN+rVV10", "program": "dft", "known_error": "On molecular and organic crystals with hydrogen in our tests, none with a Hubbard U, it put 14 formation energies 0.1 eV per atom below their measured enthalpies, and made volumes 5% too small, on average. Its competing phases and elements may have used any of our builds. Put on one zero, their energies agreed within 0.13 meV per atom in nine of ten, but about one magnetic run in fifty ended in another state."}, "notes": ["The hull is built from a list of measured and predicted phases of these elements, in the same method. Most of those were relaxed by a learned potential and then loosely by DFT, which in a few left the potential's cell as it was.", "The formation energy leaves out zero-point energy, which matters with so much hydrogen, and in our tests those of compounds rich in N–H bonds lay 0.06 to 0.19 eV per atom below their measured enthalpies.", "The cohesive energy is relative to free atoms, and not to free molecules.", "An organic compound can lie far above the hull and still keep, since its bonds change only over high barriers.", "The groups are judged by their atoms' distances, and leave out bonds to metals.", "A label such as C1 counts that element's sites, in the structure's order.", "The formation energy is relative to graphite, H₂ molecules, N₂ molecules and Cl₂ molecules.", "Our list of phases has no other structure of this formula, so none was compared.", "In a crystal of molecules, the gap in r²SCAN+rVV10 was typically 35 to 45% narrower than by G₀W₀ in our tests."], "values": {"formation_energy_eV_per_atom": -0.408, "energy_above_hull_meV_per_atom": 64, "cohesive_energy_eV_per_atom": 3.85, "band_gap_eV": 5.87, "gap_is_direct": false, "least_direct_gap_eV": 6.07, "density_g_per_cm3": 1.36, "volume_Å3_per_atom": 8.96, "magnetic_order": "none", "covalent_groups_of_non_metals_per_formula_unit": {"C4H14N2": 1}, "dimensions_of_bonding": 0, "is_polar": false, "nearest_neighbours_Å": {"H–N": 1.03, "C–H": 1.09, "H–Cl": 2.18}, "neighbours": {"C1": "2 H at 1.09 Å (109° apart), 1 N at 1.49 Å and 1 C at 1.51 Å (N–C–C 111°)", "C2": "2 H at 1.09 and 1.10 Å (108° apart) and 2 C at 1.51 and 1.52 Å (C–C–C 111°)", "H1 and H4": "1 N at 1.03 to 1.04 Å, facing 1 Cl at 2.18 to 2.23 Å (N–H···Cl 158 to 159°)", "H2, H3, H5 and H7": "1 C at 1.09 to 1.10 Å", "H6": "1 N at 1.03 Å, facing 1 Cl at 2.34 Å (N–H···Cl 145°)", "N": "3 H (2 at 1.03 and 1 at 1.04 Å) and 1 C at 1.49 Å", "Cl": "2 H at 2.18 and 2.23 Å (101° apart)"}, "lowest_mixture_of_other_formulas": [{"formula": "NH4Cl", "space_group": "P-43m", "share_of_atoms": 0.545, "formation_energy_eV_per_atom": -0.706, "structure_is_from": "the Materials Project"}, {"formula": "CH4", "space_group": "I-43m", "share_of_atoms": 0.341, "formation_energy_eV_per_atom": -0.258, "structure_is_from": "the Materials Project"}, {"formula": "C", "share_of_atoms": 0.114}], "energy_above_that_mixture_meV_per_atom": 64}, "measured": ["Measured at 100 K: a = 4.562 Å, b = 8.351 Å, c = 10.696 Å and β = 92.47° (Pospieszna-Markiewicz et al., Acta Crystallographica E, 2007; COD 2214759). The relaxed volume is 3.2% smaller. In the measured cell, the relaxed fractional coordinates put every atom but H within 0.03 Å of its measured place, and every H within 0.20 Å. A measured place of H is often rough, above all where it was found with X-rays, which hardly see H and put it too near the atom that it is bonded to.", "Measured: volume 9.25 Å³/atom (100 K, diffraction)."], "structure": {"cell": {"a": 4.473, "b": 8.287, "c": 10.645, "beta": 92.77}, "sites": [["C", "4e", 0.0796, 0.2063, 0.076], ["C", "4e", 0.1009, 0.562, 0.4709], ["H", "4e", -0.0077, 0.5691, 0.8437], ["H", "4e", 0.1954, 0.2366, 0.4996], ["H", "4e", 0.2162, 0.5081, 0.3927], ["H", "4e", 0.2277, 0.7157, 0.7961], ["H", "4e", 0.2429, 0.1723, 0.151], ["H", "4e", 0.2729, 0.6301, 0.9398], ["H", "4e", 0.2724, 0.6025, 0.5407], ["N", "4e", 0.1185, 0.669, 0.8715], ["Cl", "4e", 0.3757, 0.6033, 0.1564]], "relaxed_in": "r²SCAN+rVV10", "before_relaxation": {"source": "a measured one from the Crystallography Open Database", "space_group": "P2_1/c", "cell": {"a": 4.562, "b": 8.351, "c": 10.696, "beta": 92.47}, "sites": [["C", "4e", 0.0768, 0.2058, 0.0755], ["C", "4e", 0.1007, 0.5629, 0.4727], ["H", "4e", 0.016, 0.589, 0.845], ["H", "4e", 0.181, 0.247, 0.508], ["H", "4e", 0.213, 0.517, 0.399], ["H", "4e", 0.214, 0.709, 0.807], ["H", "4e", 0.225, 0.175, 0.144], ["H", "4e", 0.251, 0.641, 0.926], ["H", "4e", 0.254, 0.603, 0.538], ["N", "4e", 0.1183, 0.6691, 0.8723], ["Cl", "4e", 0.3746, 0.601, 0.1576]]}}, "notes_on_the_results": {"notes": ["DFT reaches this structure both by itself and after a learned potential has taken the relaxation's first steps. No distortion of lower symmetry was looked for, except any that an order of spins or orbitals brings, so the crystal may be unstable against one.", "The strongest bonds, judged by their lengths, form separate C₄H₁₄N₂ groups and single Cl atoms, and the shortest contact between those is H–Cl at 2.18 Å. Between atoms other than H it is N–Cl at 3.16 Å.", "The relaxed crystal is itself among the listed phases, and the Materials Project or the COD lists a sample in its space group.", "No moments survive from a start with parallel spins.", "The band gap is indirect, from the zone-boundary point k = (0.5, 0, 0) to Γ. The least direct gap lies at Γ. Here k is in the reciprocal axes of the conventional cell."]}, "run_times": {"relaxation_and_ground_state": ["The learned potential PET-MAD, first guess at the structure, which DFT may not use (44 atoms): 20 s on 4 vCPUs (AMD EPYC).", "r²SCAN+rVV10 single point, 2 runs (44 atoms, 30 k-points, spin-polarised): 7 to 8 s each on 16 vCPUs (AMD EPYC).", "r²SCAN+rVV10 relaxation, 4 runs (44 atoms): from 9 s (16 k-points, 7 steps) to 13 s (30 k-points, 11 steps) on 16 vCPUs (AMD EPYC), summing to 43 s.", "r²SCAN+rVV10 single point with band energies, 2 runs (44 atoms, 30 k-points): 6 s (bands at 10 k-points) and 9 s (bands at 70 k-points) on 16 vCPUs (AMD EPYC).", "Together these used 21 vCPU-minutes."]}}